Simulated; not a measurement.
{"formula": "LaMo6S8", "space_group": "R-3", "property": "plasma frequency and Fermi velocity", "method": {"name": "r²SCAN", "program": "The DFT code and BoltzTraP2 26.3.1", "known_error": "In our tests on 28 metals, its plasma frequencies missed the measured ones by 13% in the median and were mostly too high, most of all in the magnets Fe and FeSn, at 1.7 and 2.6 times the measured."}, "notes": ["BoltzTraP2 interpolated the bands from 120 irreducible k-points. The sums over the Fermi surface are at 300 K, without spin–orbit coupling. The plasma frequency is Drude's, unscreened. All electrons are taken to have one mean free path λ, which isn't calculated. Correlations that make electrons heavier are left out."], "values": {"plasma_frequency_eV": 1.32, "rms_fermi_velocity_1e5_m_per_s": 1.64, "resistivity_times_mean_free_path_1e-16_ohm_m2": 48.4, "lowest_plasma_frequency_eV": 1.04, "highest_plasma_frequency_eV": 1.75, "resistivity_times_mean_free_path_along_best_axis_1e-16_ohm_m2": 26.8, "resistivity_times_mean_free_path_along_worst_axis_1e-16_ohm_m2": 80.9}, "structure": {"cell": {"a": 9.2, "c": 11.548}, "sites": [["La", "3a", 0, 0, 0], ["Mo", "18f", 0.0153, 0.1734, 0.4045], ["S", "6c", 0, 0, 0.2446], ["S", "18f", 0.0038, 0.3761, 0.2508]], "relaxed_in": "r²SCAN", "starting_structure": "a calculated one from the Materials Project"}, "ground_state": {"method": "r²SCAN", "program": "dft", "energy_above_hull_meV_per_atom": 0, "magnetic_order": "none"}, "notes_on_the_results": {"notes": ["The plasma frequency is 1.04 eV in the ab plane and 1.75 along c, with a root mean square of 1.32.", "The resistivity times λ is 80.9 × 10⁻¹⁶ Ω m² in the ab plane and 26.8 along c, with a harmonic mean of 48.4.", "The remaining notes are on the crystal's structure and ground state.", "The ground state's Fermi level lies about 0.2 eV below a gap of about 1.1 eV, with 1 hole between them for every 15 atoms."]}, "run_times": {"this_property": ["r²SCAN single point with band energies, 3 runs (15 atoms, 196 k-points): from 9 s (bands at 46 k-points) to 24 s (bands at 320 k-points) on 16 vCPUs, summing to 52 s.", "BoltzTraP2, band interpolation and Boltzmann transport, 2 runs (15 atoms, 4 bands): 2 s (46 irreducible k-points) and 2 s (120 irreducible k-points) on 4 vCPUs (AMD EPYC).", "Together these used 14 vCPU-minutes."]}}